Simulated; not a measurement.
{"material": "TiN(001) on CaO(001) (rock salt structure)", "family": "metal films on oxides and halides", "design": {"metal": "TiN(001)", "substrate": "CaO(001)"}, "interface": "TiN(001) on CaO(001) (rock salt structure)", "metal_structure": "rock salt", "model": "A clean film on a clean face, at 0 K. It is strained to a common cell with at least six of its atoms to a layer, and never to a smaller one or a multiple of that, even where the two lattices match, so it usually meets the face at many different sites. The work of adhesion is the work to part them, or twice the metal's surface energy if that is less. The contact angle follows from it by the Young–Dupré equation.", "method": "r²SCAN+rVV10 with PAW at 450 eV, in the DFT code. The learned potential PET-MAD searched for the face's reconstruction and the film's placing, and DFT relaxed the lowest that it found, with the ceramic's lower half held and the film's outer layers rigid. There is no dipole correction. Each material's crystal and surface energy, and an insulator's band edges, were calculated once beforehand, and aren't among this design's timed runs.", "check_against_measurements": {"summary": "The work of adhesion was compared with published wetting, mostly read at second hand (Harding 1970, Ogino 1973, Li 1992, Gladkikh 2015, and others). Nearly all is of liquid drops, whose works were divided by 0.78, the median ratio of the liquids' measured tensions to the calculated surface energies. On 46 pairs, changes were 0.73 J/m² off, against 0.84 for predicting none, but changes of substrate alone were no better than predicting none, and Fe, Co and Ni on silica came out about 1 J/m² too low. So the least change is supported only for a change of metal. A single contact angle, fitted to all pairs, does better, at 0.60. Pairs that reacted in the laboratory were left out, though some are allowed here, such as Ti on MgO. The angle was not scored, and the height and the barrier are unchecked. Three pairs that were found later, on Y₂O₃ and BaTiO₃, were missed by 0.4 to 0.6 J/m², and leave those figures nearly as they are. Only 16 of the listed crystals were compared, so the rest are unchecked, as are films of Sb, Bi and compounds.", "properties": {"work of adhesion": {"bar": "missed, with an error in a change of 0.73 J/m² where at most 0.45 was allowed, and 73% of signs right where 80% were needed", "least_change_taken_as_resolved": "0.8 J/m²"}}, "failed": {"a work of adhesion's change between two substrates": "an error in a change of 0.68 J/m², against a bar of 0.45 and 0.60 for predicting no change"}}, "warnings": ["The film is perfectly ordered, and none of its elements is let gather at a face. Its contact angle is only formal."], "caution": "Some of these results are doubtful; see the notes after them.", "work_of_adhesion_J_per_m2": 0.63, "work_to_part_J_per_m2": 0.63, "work_to_part_before_sides_relax_J_per_m2": 1.17, "work_to_part_by_PET_MAD_J_per_m2": 0.33, "given_back_as_sides_relax_J_per_m2": {"film": 0.28, "ceramic": 0.26}, "contact_angle_degrees": 130, "metal_surface_energy_J_per_m2": 1.78, "ceramic_surface_energy_mean_of_both_faces_J_per_m2": 0.93, "first_layer_above_highest_ceramic_atom_angstrom": 2.35, "first_layer_to_nearest_ceramic_atom": {"N–Ca": {"least_angstrom": 2.88, "mean_angstrom": 3.06, "film_atoms": 5, "film_atoms_near_the_least": 4, "near_means_within_angstrom": 0.35}, "N–O": {"least_angstrom": 3.04, "mean_angstrom": 3.11, "film_atoms": 5, "film_atoms_near_the_least": 5, "near_means_within_angstrom": 0.35}, "Ti–Ca": {"least_angstrom": 3.19, "mean_angstrom": 3.26, "film_atoms": 5, "film_atoms_near_the_least": 5, "near_means_within_angstrom": 0.35}, "Ti–O": {"least_angstrom": 2.1, "mean_angstrom": 3.19, "film_atoms": 5, "film_atoms_near_the_least": 1, "near_means_within_angstrom": 0.35}}, "in_the_top_angstrom_of_a_cell_of_the_bare_face": "1 Ca and 1 O", "area_angstrom2": 45.7, "film_principal_strains": [0.0118, 0.0118], "angle_as_laid_between_film_shortest_in_plane_bond_and_face_shortest_repeat_degrees": 18.4, "k_mesh": [4, 4, 1], "electron_barrier_with_HSE06_edges_eV": 1.9, "ceramic_HSE06_gap_on_its_mesh_eV": 5.31, "barrier_range_over_the_middle_atoms_eV": 0.58, "barrier_definition": "The bulk's HSE06 conduction edge, lined up on the electrostatic potential at the slab's middle atoms, less the slab's r²SCAN+rVV10 Fermi level. The range is the span of those atoms' line-ups. That span is between single sites of a thin, relaxed slab, and isn't the mean's error. In 173 test designs the innermost atoms alone moved the mean by at most about 0.25 eV.", "bulk_HSE06_and_r2SCAN_edges_seconds_on_16_CPUs": 8, "structure_relaxed_by_PET_MAD": {"cell_angstrom": [[6.76, 0.0, 0.0], [0.0, 6.76, 0.0], [0.0, 0.0, 27.408]], "elements": ["Ca", "Ca", "Ca", "Ca", "O", "O", "O", "O", "Ca", "Ca", "Ca", "Ca", "O", "O", "O", "O", "Ca", "Ca", "Ca", "Ca", "O", "O", "O", "O", "Ca", "Ca", "Ca", "Ca", "O", "O", "O", "O", "Ti", "Ti", "Ti", "Ti", "Ti", "N", "N", "N", "N", "N", "Ti", "Ti", "Ti", "Ti", "Ti", "N", "N", "N", "N", "N", "Ti", "Ti", "Ti", "Ti", "Ti", "N", "N", "N", "N", "N", "Ti", "Ti", "Ti", "Ti", "Ti", "N", "N", "N", "N", "N"], "positions_angstrom": [[1.69, 1.689, 5.5], [1.69, 5.069, 5.5], [5.07, 1.689, 5.5], [5.07, 5.069, 5.5], [0.0, 3.379, 5.522], [0.0, 6.759, 5.522], [3.38, 3.379, 5.522], [3.38, 6.759, 5.522], [0.0, 0.0, 7.859], [0.0, 3.38, 7.859], [3.38, 0.0, 7.859], [3.38, 3.38, 7.859], [1.69, 1.69, 7.859], [1.69, 5.07, 7.859], [5.07, 1.69, 7.859], [5.07, 5.07, 7.859], [1.685, 1.688, 10.177], [1.686, 5.072, 10.282], [5.063, 1.687, 10.281], [5.064, 5.073, 10.261], [0.02, 3.343, 10.327], [0.032, 6.785, 10.325], [3.336, 3.356, 10.327], [3.35, 6.799, 10.324], [0.036, -0.091, 12.711], [-0.098, 3.335, 12.696], [3.458, 0.043, 12.716], [3.331, 3.466, 12.696], [1.651, 1.679, 13.279], [1.696, 5.074, 12.573], [5.048, 1.697, 12.572], [5.069, 5.072, 12.527], [8.378, 8.426, 15.307], [5.625, 7.06, 15.743], [9.703, 5.665, 15.738], [7.012, 11.151, 15.75], [11.112, 9.752, 15.746], [7.652, 6.382, 15.496], [4.982, 5.028, 15.598], [9.075, 10.44, 15.504], [6.341, 9.123, 15.503], [10.399, 7.701, 15.495], [10.346, 7.739, 17.684], [7.693, 6.43, 17.684], [4.977, 5.03, 17.72], [9.031, 10.391, 17.687], [6.381, 9.076, 17.686], [8.366, 8.41, 17.604], [5.65, 7.064, 17.697], [9.705, 5.697, 17.695], [7.018, 11.122, 17.7], [11.076, 9.752, 17.698], [8.363, 8.41, 19.795], [5.66, 7.058, 19.795], [9.715, 5.707, 19.795], [7.011, 11.114, 19.795], [11.067, 9.762, 19.795], [7.687, 6.383, 19.795], [4.984, 5.031, 19.795], [9.039, 10.438, 19.795], [6.336, 9.086, 19.795], [10.391, 7.734, 19.795], [10.391, 7.734, 21.908], [7.687, 6.383, 21.908], [4.984, 5.031, 21.908], [9.039, 10.438, 21.908], [6.335, 9.086, 21.908], [8.363, 8.41, 21.908], [5.66, 7.058, 21.908], [9.715, 5.707, 21.908], [7.011, 11.114, 21.908], [11.067, 9.762, 21.908]]}, "structure_relaxed_by_DFT": {"cell_angstrom": [[6.76, 0.0, 0.0], [0.0, 6.76, 0.0], [0.0, 0.0, 27.408]], "elements": ["Ca", "Ca", "Ca", "Ca", "O", "O", "O", "O", "Ca", "Ca", "Ca", "Ca", "O", "O", "O", "O", "Ca", "Ca", "Ca", "Ca", "O", "O", "O", "O", "Ca", "Ca", "Ca", "Ca", "O", "O", "O", "O", "Ti", "Ti", "Ti", "Ti", "Ti", "N", "N", "N", "N", "N", "Ti", "Ti", "Ti", "Ti", "Ti", "N", "N", "N", "N", "N", "Ti", "Ti", "Ti", "Ti", "Ti", "N", "N", "N", "N", "N", "Ti", "Ti", "Ti", "Ti", "Ti", "N", "N", "N", "N", "N"], "positions_angstrom": [[1.69, 1.689, 5.5], [1.69, 5.069, 5.5], [5.07, 1.689, 5.5], [5.07, 5.069, 5.5], [0.0, 3.379, 5.522], [0.0, 6.759, 5.522], [3.38, 3.379, 5.522], [3.38, 6.759, 5.522], [0.0, 0.0, 7.859], [0.0, 3.38, 7.859], [3.38, 0.0, 7.859], [3.38, 3.38, 7.859], [1.69, 1.69, 7.859], [1.69, 5.07, 7.859], [5.07, 1.69, 7.859], [5.07, 5.07, 7.859], [1.685, 1.686, 10.211], [1.686, 5.07, 10.281], [5.063, 1.686, 10.281], [5.065, 5.07, 10.273], [0.017, 3.344, 10.294], [0.029, 6.778, 10.29], [3.341, 3.357, 10.292], [3.354, 6.791, 10.288], [0.048, -0.094, 12.722], [-0.098, 3.318, 12.709], [3.455, 0.051, 12.723], [3.318, 3.462, 12.71], [1.657, 1.68, 13.195], [1.696, 5.073, 12.564], [5.049, 1.691, 12.563], [5.068, 5.067, 12.525], [8.385, 8.426, 15.292], [5.638, 7.07, 15.686], [9.702, 5.674, 15.681], [7.019, 11.148, 15.693], [11.111, 9.753, 15.689], [7.658, 6.387, 15.458], [4.987, 5.031, 15.56], [9.078, 10.44, 15.468], [6.347, 9.124, 15.467], [10.401, 7.704, 15.459], [10.35, 7.748, 17.639], [7.708, 6.433, 17.639], [4.986, 5.035, 17.666], [9.032, 10.394, 17.641], [6.389, 9.073, 17.642], [8.371, 8.413, 17.57], [5.655, 7.065, 17.644], [9.715, 5.698, 17.642], [7.02, 11.127, 17.646], [11.084, 9.76, 17.645], [8.367, 8.412, 19.746], [5.664, 7.06, 19.746], [9.719, 5.708, 19.746], [7.016, 11.116, 19.746], [11.071, 9.764, 19.746], [7.692, 6.384, 19.746], [4.988, 5.032, 19.746], [9.043, 10.44, 19.746], [6.34, 9.088, 19.746], [10.395, 7.736, 19.746], [10.395, 7.736, 21.858], [7.692, 6.384, 21.858], [4.988, 5.032, 21.858], [9.043, 10.44, 21.858], [6.34, 9.088, 21.858], [8.367, 8.412, 21.858], [5.664, 7.06, 21.858], [9.719, 5.708, 21.858], [7.016, 11.116, 21.858], [11.071, 9.764, 21.858]]}, "notes_on_the_results": {"warnings": ["The ceramic's top, from which the height is taken, is at its highest O, and 0.58 Å above the bare face's. Of the atoms in its outer 1 Å, 1 of 4 O has risen by 0.60 Å and 2 of 4 Ca have risen by 0.10 Å. The rest have kept their heights within 0.1 Å."]}, "run_times": ["search of a film's placings with PET-MAD (72 atoms): 56 s on 16 vCPUs (AMD EPYC).", "r²SCAN+rVV10 relaxation of a slab, 5 runs (32 to 72 atoms): 40 to 133 s each on 16 vCPUs (AMD EPYC, Intel Xeon).", "r²SCAN+rVV10 levels of a slab (72 atoms): 46 s on 16 vCPUs (AMD EPYC)."]}